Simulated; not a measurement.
{"formula": "BaMgAg2In", "space_group": "I-4m2", "property": "orbital make-up of the electronic states", "method": {"name": "r²SCAN, with Löwdin's projections of the states", "program": "our DFT code", "known_error": "In our tests on 61 crystals, our DFT code and VASP agreed within 0.05 eV on a centre and 1 point on a share nine times in ten, but another choice of orbitals often changes a share by 10 to 60% of itself, and typically moves a centre by 0.1 eV, or by 0.3 for an early metal's d and 0.7 for a metal's p."}, "notes": ["Our DFT code projects the states on free atoms' orbitals, made orthogonal by Löwdin's method, and our own script averages over energy, so counts and shares are approximate.", "A shell's centre is the mean energy of the middle 80% of its filled states, over all its element's atoms, and its marks are the means around their 10% and 90% points. Its count includes its share of the bonds, so a formally empty shell has one too.", "Energies are from the Fermi level, and states are counted down to −12 eV, or −17 for Ba 5p, In 5s and In 5p. A shell may have gaps between its marks, so its centre is a mean and needn't be a level. Weight in a distant band can pull a mark far out, and the centre too.", "Densities of states are of both spins, and are converged to about 5%, except beside narrow peaks and in dips. Those at the Fermi level are averaged over about 0.1 eV, so beside a steep edge they take in its tail.", "The rest of the states lies in shells that aren't named, such as most elements' outer s, or in no orbital, as between the atoms. Most metals' empty p shells aren't projected on, so their neighbours' counts and shares take in part of that weight.", "The empty d shell of Ba is projected on for the shares, and not for the counts.", "The d shell of Ba is wide enough to take in part of the neighbours' states, so its weight at the Fermi level can be too high.", "These states are calculated without spin–orbit coupling, which would split Ba 5p and In 5p."], "values": {"filled_shells": {"Ba 5p": {"electrons_per_atom": 6.0, "centre_eV": -13.91, "lower_mark_eV": -14.0, "upper_mark_eV": -13.8}, "Ag 4d": {"electrons_per_atom": 9.9, "centre_eV": -5.07, "lower_mark_eV": -5.5, "upper_mark_eV": -4.5}, "In 5s": {"electrons_per_atom": 1.6, "centre_eV": -5.36, "lower_mark_eV": -7.2, "upper_mark_eV": -1.6}, "In 5p": {"electrons_per_atom": 2.9, "centre_eV": -2.16, "lower_mark_eV": -5.3, "upper_mark_eV": -0.3}}, "states_at_the_fermi_level_per_eV_per_atom": 0.54, "mean_states_per_eV_per_atom_in_ranges_from_the_fermi_level": {"−1.5 to 0 eV": 0.42, "−0.3 to 0 eV": 0.45, "0 to 0.3 eV": 0.72, "0 to 1.5 eV": 0.52}, "shares_at_the_fermi_level_percent": {"In 5p": 38, "Ba 5d": 28, "Ag 4d": 4, "In 5s": 2, "the rest": 29}, "states_at_the_fermi_level_per_eV_per_atom_of_its_element": {"Ba 5d": 0.75, "Ag 4d": 0.052, "In 5s": 0.061, "In 5p": 1.02}}, "structure": {"cell": {"a": 4.601, "c": 12.572}, "sites": [["Ba", "2a", 0, 0, 0], ["Mg", "2c", 0, 0.5, 0.25], ["Ag", "4e", 0, 0, 0.3857], ["In", "2d", 0, 0.5, 0.75]], "relaxed_in": "r²SCAN", "starting_structure": "a calculated one from the Alexandria database"}, "ground_state": {"method": "r²SCAN", "program": "our DFT code", "energy_above_hull_meV_per_atom": 77, "magnetic_order": "none"}, "notes_on_the_results": {"notes": ["Within 1.5 eV of the Fermi level the density of states, per eV and atom and averaged over about 0.1 eV, is highest (0.77) at +0.20 eV. It stays above half of that from −1.13 to +1.08 eV. Within 1.5 eV of the Fermi level it is lowest (0.19) at −1.40 eV."]}, "run_times": {"this_property": ["Our DFT code, r²SCAN single point with density of states, 2 runs (5 atoms, 8×8×8 k-mesh, 15×15×15 k-mesh for the density of states): 44 to 52 s each on 4 vCPUs (AMD EPYC).", "Of these, the runs added for the analysis of the shells (methods run: r²SCAN) used 2.9 vCPU-minutes.", "Of these, the runs added for the analysis of the Fermi level (methods run: r²SCAN) used 3.5 vCPU-minutes.", "A calculation may also rest on runs that weren't added for it."]}}